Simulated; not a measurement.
{"material": "amorphous La₀.₇Be₀.₃O₀.₈₂N₀.₃₅ on GaSb", "family": "amorphous insulators on silicon, germanium and other cubic channels", "design": {"channel": "GaSb", "host": "La", "guest": "Be", "share": 0.3, "nitrogen": 0.3}, "what": "one cell of amorphous La₀.₇Be₀.₃O₀.₈₂N₀.₃₅", "formula": "Be14La33N17O38", "method": "Quenched from the melt with the learned potential PET-MAD, which also gave the vibrations, and relaxed with its cell in r²SCAN (our DFT code). The gap with vibrations is from one snapshot, so its difference from the gap at rest is noisy. A gap is at Γ. It passes over one filled level for every 20 anions, and up to as many empty ones that are spread over fewer than ten atoms. The optical permittivity is from r²SCAN in VASP.", "check_against_measurements": {"summary": "This method failed its check, against internal photoemission from one group on 12 channels and photoemission from seven groups on silicon. Between channels, a change in the insulator's conduction edge over the channel's valence edge was 0.68 eV off (root mean square), where 0.5 was allowed and predicting no change gives 0.70. A change of insulator was 0.69 eV off for electrons, against 0.64, and 0.87 for holes, against 0.92. Without silica, both were about twice as far off as predicting no change. Against internal photoemission, the conduction edges of insulators other than silica lay 0.5 eV too low on silicon, on average, and 0.5 eV too high on germanium. Barriers for holes were 0.7 eV too high on average, and Al₂O₃'s and HfO₂'s on silicon 0.9 to 2.3 eV too high. Nine of the alloy channels weren't compared, SiGe among them. The channel's gap, which the barrier for electrons subtracts, is unchecked, as are the density, the permittivity and the bonds.", "properties": {}}, "caveats": ["By our own rule, a cell is partly crystallised if its cations' strongest Bragg peak is over half a perfect crystal's. Glassy ones have 0.15 to 0.4 of it, and some lie between.", "The hybrid's gaps of these glasses can miss those of real films by about 2 eV either way. Silica's is 9.9 eV against a measured 8.9 (Afanas'ev and Stesmans, 2000)."], "quench_ps": 13.8, "partly_crystallised": false, "density_g_cm3": 5.57, "optical_permittivity_zz": 4.728, "gap_ev": {"r2scan": 2.339, "hse06": 3.107, "dielectric_dependent_pbe0": 3.556, "dielectric_dependent_pbe0_with_vibrations": 3.384}, "cations": {"Be": {"anions_around": 3.357, "median_bond_angstrom": 1.633}, "La": {"anions_around": 6.0, "median_bond_angstrom": 2.484}}, "largest_force_left_ev_angstrom": 0.05, "structure_from_learned_potential": {"lattice_angstrom": [[11.842, 0.0, 0.0], [0.0, 11.842, 0.0], [0.0, 0.0, 11.842]], "sites_fractional": [["Be", 0.7396, 0.1289, 0.8026], ["Be", 0.8853, 0.8938, 0.5509], ["O", 0.3936, 0.2511, 0.2779], ["La", 0.8234, 0.4824, 0.2291], ["La", 0.8869, 0.796, 0.3318], ["N", 0.6454, 0.2244, 0.8359], ["O", 0.426, 0.2961, 0.8685], ["La", 0.1175, 0.6457, 0.2212], ["O", 0.1586, 0.4244, 0.8771], ["O", 0.3564, 0.0465, 0.9278], ["Be", 0.545, 0.281, 0.9376], ["N", 0.7815, 0.8181, 0.5816], ["O", 0.1976, 0.7871, 0.0676], ["La", 0.5649, 0.6597, 0.3595], ["La", 0.34, 0.8388, 0.3846], ["Be", 0.7325, 0.4562, 0.9323], ["La", 0.0174, 0.4647, 0.4569], ["La", 0.8338, 0.9249, 0.0587], ["O", 0.3121, 0.7373, 0.5655], ["N", 0.8224, 0.7024, 0.9447], ["Be", 0.8804, 0.1247, 0.5691], ["O", 0.4422, 0.471, 0.3803], ["O", 0.0464, 0.0118, 0.352], ["O", 0.1332, 0.6765, 0.8044], ["N", 0.8952, 0.4996, 0.6038], ["La", 0.4688, 0.7579, 0.7004], ["O", 0.4293, 0.6557, 0.0332], ["N", 0.9787, 0.8799, 0.7801], ["Be", 0.018, 0.2228, 0.5014], ["O", 0.1449, 0.8127, 0.3278], ["La", 0.5449, 0.4441, 0.7726], ["La", 0.9895, 0.0755, 0.7815], ["N", 0.7114, 0.7989, 0.2247], ["La", 0.6527, 0.9784, 0.5325], ["La", 0.1306, 0.9583, 0.1817], ["O", 0.6346, 0.1211, 0.3915], ["O", 0.608, 0.4121, 0.9697], ["La", 0.5256, 0.3893, 0.1678], ["N", 0.7992, 0.1149, 0.6808], ["La", 0.3219, 0.5465, 0.5538], ["La", 0.15, 0.8318, 0.6671], ["O", 0.6099, 0.3832, 0.5886], ["O", 0.7185, 0.3154, 0.2318], ["O", 0.6361, 0.5517, 0.2076], ["La", 0.2355, 0.24, 0.8822], ["La", 0.0374, 0.7813, 0.9448], ["N", 0.9455, 0.6153, 0.3266], ["N", 0.5477, 0.2153, 0.0634], ["O", 0.434, 0.1685, 0.5837], ["La", 0.0176, 0.5245, 0.7518], ["La", 0.49, 0.1148, 0.7701], ["La", 0.2066, 0.3287, 0.2732], ["Be", 0.2818, 0.9924, 0.8302], ["La", 0.6406, 0.6941, 0.0636], ["O", 0.3321, 0.4903, 0.1625], ["N", 0.8349, 0.4622, 0.0262], ["La", 0.7833, 0.3291, 0.6555], ["O", 0.571, 0.8763, 0.0442], ["N", 0.1797, 0.1936, 0.0896], ["Be", 0.8885, 0.5901, 0.9985], ["O", 0.0186, 0.0176, 0.0304], ["O", 0.6539, 0.7073, 0.7833], ["O", 0.0218, 0.5938, 0.0254], ["O", 0.1305, 0.2767, 0.4517], ["O", 0.0076, 0.872, 0.5087], ["O", 0.2172, 0.5183, 0.359], ["O", 0.5359, 0.8722, 0.4032], ["Be", 0.7462, 0.6339, 0.8471], ["La", 0.7701, 0.8727, 0.7792], ["La", 0.3771, 0.8516, 0.016], ["La", 0.5162, 0.2774, 0.4477], ["O", 0.5472, 0.6448, 0.5547], ["N", 0.8895, 0.2646, 0.4882], ["O", 0.8519, 0.0126, 0.4747], ["La", 0.2274, 0.1262, 0.5616], ["N", 0.3948, 0.5737, 0.7518], ["N", 0.2103, 0.0808, 0.7556], ["O", 0.1408, 0.5086, 0.6083], ["O", 0.7623, 0.0617, 0.1653], ["O", 0.7874, 0.0498, 0.9025], ["La", 0.8126, 0.1718, 0.3304], ["Be", 0.991, 0.019, 0.4731], ["Be", 0.1085, 0.9036, 0.4202], ["La", 0.7365, 0.2167, 0.031], ["N", 0.0242, 0.1078, 0.5761], ["O", 0.0231, 0.3996, 0.2239], ["O", 0.2154, 0.9453, 0.4968], ["O", 0.306, 0.8629, 0.8109], ["N", 0.387, 0.6731, 0.2731], ["O", 0.9747, 0.8289, 0.1579], ["Be", 0.3453, 0.5363, 0.306], ["Be", 0.068, 0.1397, 0.025], ["N", 0.7461, 0.5043, 0.8024], ["O", 0.5729, 0.9439, 0.7104], ["Be", 0.3847, 0.6144, 0.15], ["La", 0.7387, 0.6199, 0.6087], ["La", 0.026, 0.3892, 0.0299], ["La", 0.3787, 0.1325, 0.1161], ["La", 0.5941, 0.9562, 0.229], ["La", 0.2797, 0.5792, 0.9015], ["O", 0.0188, 0.2174, 0.9284], ["O", 0.3632, 0.9525, 0.1982]]}, "structure_after_r2scan": {"lattice_angstrom": [[11.567, -0.369, 0.093], [-0.369, 12.142, 0.042], [0.093, 0.042, 11.807]], "sites_fractional": [["Be", 0.7475, 0.134, 0.8046], ["Be", 0.8713, 0.9039, 0.5404], ["O", 0.3895, 0.2491, 0.2785], ["La", 0.8168, 0.4806, 0.2227], ["La", 0.89, 0.7877, 0.3282], ["N", 0.6648, 0.234, 0.8407], ["O", 0.4399, 0.3005, 0.8476], ["La", 0.1245, 0.6502, 0.2201], ["O", 0.1659, 0.4242, 0.889], ["O", 0.36, 0.0458, 0.9294], ["Be", 0.5545, 0.2971, 0.928], ["N", 0.7648, 0.8302, 0.5873], ["O", 0.1998, 0.7906, 0.0665], ["La", 0.5642, 0.661, 0.3593], ["La", 0.3361, 0.8335, 0.3846], ["Be", 0.7357, 0.451, 0.9193], ["La", 0.0113, 0.4523, 0.4517], ["La", 0.8356, 0.9416, 0.0569], ["O", 0.3096, 0.7277, 0.5581], ["N", 0.8269, 0.6746, 0.9573], ["Be", 0.8809, 0.1272, 0.5712], ["O", 0.429, 0.4695, 0.3702], ["O", 0.0665, 0.0177, 0.3559], ["O", 0.1094, 0.6689, 0.8006], ["N", 0.8922, 0.5037, 0.593], ["La", 0.4708, 0.7562, 0.6839], ["O", 0.4298, 0.6661, 0.0307], ["N", 0.9737, 0.8835, 0.7936], ["Be", 0.0303, 0.2212, 0.5121], ["O", 0.1338, 0.8155, 0.3289], ["La", 0.5399, 0.467, 0.7641], ["La", 0.996, 0.0758, 0.7858], ["N", 0.7056, 0.798, 0.2369], ["La", 0.6438, 0.9936, 0.536], ["La", 0.1359, 0.9576, 0.1787], ["O", 0.637, 0.1159, 0.3815], ["O", 0.6028, 0.4275, 0.9573], ["La", 0.5151, 0.401, 0.1604], ["N", 0.7901, 0.1096, 0.6791], ["La", 0.3154, 0.5396, 0.5506], ["La", 0.1378, 0.8273, 0.6712], ["O", 0.6007, 0.3731, 0.5913], ["O", 0.6876, 0.334, 0.284], ["O", 0.6323, 0.5573, 0.1999], ["La", 0.2466, 0.2501, 0.8827], ["La", 0.0256, 0.7724, 0.9505], ["N", 0.9418, 0.6072, 0.3178], ["N", 0.5456, 0.234, 0.0575], ["O", 0.4569, 0.1426, 0.5733], ["La", 0.0064, 0.5063, 0.7518], ["La", 0.4973, 0.1207, 0.7657], ["La", 0.2094, 0.3195, 0.2774], ["Be", 0.2801, 0.997, 0.8309], ["La", 0.6435, 0.701, 0.0627], ["O", 0.3242, 0.497, 0.1552], ["N", 0.842, 0.4337, 0.0095], ["La", 0.7749, 0.3286, 0.6567], ["O", 0.5928, 0.8847, 0.04], ["N", 0.1891, 0.2016, 0.0956], ["Be", 0.8946, 0.566, 0.0006], ["O", 0.0275, 0.0242, 0.0313], ["O", 0.6558, 0.7, 0.7934], ["O", 0.0243, 0.5812, 0.0457], ["O", 0.1461, 0.2727, 0.4578], ["O", 0.9956, 0.8763, 0.5053], ["O", 0.204, 0.5143, 0.3511], ["O", 0.5315, 0.8663, 0.4163], ["Be", 0.751, 0.6283, 0.8495], ["La", 0.7571, 0.8797, 0.7792], ["La", 0.3872, 0.8586, 0.007], ["La", 0.5316, 0.2753, 0.4308], ["O", 0.5513, 0.627, 0.5583], ["N", 0.8988, 0.2603, 0.5012], ["O", 0.8522, 0.0201, 0.4689], ["La", 0.2383, 0.1176, 0.558], ["N", 0.3852, 0.5827, 0.7521], ["N", 0.2212, 0.0918, 0.7563], ["O", 0.137, 0.4814, 0.6107], ["O", 0.7713, 0.0724, 0.1659], ["O", 0.7944, 0.0609, 0.9035], ["La", 0.8249, 0.1915, 0.3281], ["Be", 0.9938, 0.0245, 0.4704], ["Be", 0.1074, 0.9064, 0.4233], ["La", 0.7421, 0.2219, 0.0246], ["N", 0.0279, 0.1046, 0.58], ["O", 0.9699, 0.3456, 0.2394], ["O", 0.2165, 0.9355, 0.5048], ["O", 0.2897, 0.8691, 0.81], ["N", 0.382, 0.6725, 0.2725], ["O", 0.9707, 0.8359, 0.153], ["Be", 0.337, 0.5363, 0.3004], ["Be", 0.0765, 0.1448, 0.0294], ["N", 0.7555, 0.5072, 0.7919], ["O", 0.5636, 0.9421, 0.7223], ["Be", 0.3828, 0.6202, 0.1461], ["La", 0.7495, 0.6273, 0.6094], ["La", 0.0343, 0.3796, 0.045], ["La", 0.3859, 0.1319, 0.1177], ["La", 0.5995, 0.954, 0.2377], ["La", 0.2685, 0.5918, 0.903], ["O", 0.0265, 0.2191, 0.9347], ["O", 0.3759, 0.9487, 0.1939]]}, "run_times": ["r²SCAN and HSE06 on the channel's crystal in our DFT code (8 atoms): 64 s on 16 vCPUs (AMD EPYC).", "melt, quench and vibrations of the glass with PET-MAD, 6 runs (102 atoms): 1,011 to 2,398 s each on 4 vCPUs (AMD EPYC, Intel Xeon).", "r²SCAN relaxation of the glass in our DFT code, 6 runs (102 atoms): 305 to 897 s each on 16 vCPUs (Intel Xeon).", "levels of the glass in our DFT code, once with HSE06 and twice with dielectric-dependent PBE0, 6 runs (102 atoms): 375 to 579 s each on 16 vCPUs (Intel Xeon).", "melt and quench of the insulator on the channel with PET-MAD, 10 runs (257 atoms): 570 to 1,571 s each on 16 vCPUs (AMD EPYC).", "r²SCAN relaxation of the stack in our DFT code, 10 runs (257 atoms): 537 to 1,566 s each on 16 vCPUs (AMD EPYC, Intel Xeon)."]}